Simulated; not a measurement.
{"property": "XPS core-level shifts at a defect", "host": "bixbyite In₂O₃", "formula": "In2O3", "space_group": "Ia-3", "defect": "C on a site of O next to Ti on a site of In", "symbol": "C_O–Ti_In(+1)", "charge": 1, "series": ["Core-level shifts of Ti in bixbyite In₂O₃", "Core-level shifts of the host's atoms around a guest on a site of O next to Ti on a site of In in bixbyite In₂O₃"], "method": "Every value is calculated by DFT, and not measured, in the plane-wave PAW program VASP 6.6.1. The cell has 160 sites, on a lattice from r²SCAN in our DFT code, with one mean-value k-point, a cutoff of 410 eV and the PAW files C, In_d, O and Ti_sv. The start is the lowest state of this charge in an earlier search of many sites, shapes and spins, in r²SCAN and HSE06. Its relaxation is in the meta-GGA r²SCAN, as a closed shell. That state's bonds, charges and core levels are used to choose at most three atoms, within 5.5 Å of the defect. On that structure, r²SCAN, the screened hybrid HSE06 and the GGA PBEsol give each one's binding energy as the difference of two total energies (ΔSCF), without and with a whole core hole. Its electron leaves the cell, the valence electrons relax, and the atoms and the other core electrons are held. The hole has no spin, and there is no spin–orbit coupling. Such an energy holds a constant of the PAW file, so only its shift is given, from a reference in the same supercell. Our own code aligns each cell with the perfect one by its far atoms' core levels, and takes out the potential of a charged defect's images, as Kumagai and Oba's point charges (Phys. Rev. B 89, 195205) in the crystal's calculated static permittivity. Bader charges are from critic2, with the smooth valence density summed in the whole density's basins, so they can differ from all-electron ones. The warm-ups start from neutral atoms' density, which in a charged cell draws a harmless warning from VASP's mixer (BRMIX).", "definitions": "A positive shift is to a higher binding energy. It's that between two peaks of one sample, with one Fermi level, in the limit of few defects. A defect that moves the Fermi level also moves all the peaks together, which isn't counted. A charged defect's own potential is counted, with no screening by free carriers or by a nearby defect of the other sign. The initial-state part is from the Kohn–Sham core level in the ground state, and the screening part is the rest, which is negative where the electrons screen the hole better than at the reference. The final state is the one that an SCF with a closed shell reached, and there are no satellites, widths or intensities. Few atoms lie beside a dilute defect, so a shift doesn't show that its peak could be seen. A small v is a vacancy.", "lab_check": "This method missed its lab check, whose mark was a mean miss of 25%. On 36 shifts of a host's atom with one or two known bonds changed, r²SCAN's mean miss was 0.63 eV, or 56% of the measured shifts' mean size (59% in HSE06 and 52% in PBEsol). Of the 34 that were measured at 0.3 eV or more, it gave 33 the right sign and 1 almost no shift, but it gave the smaller shift of Si–H in silicon the wrong sign. All are lines of O, C, Si, Ge or As, so no metal's line was checked, and none was measured at a lone defect in a bulk crystal. They are of the same bond at a surface, at an interface or in a film, where its strain, screening and charge differ. Our shift was too large in 13 of the 14 where our defect was charged (mostly O–H), and too small in 15 of the 22 where it was neutral. On 6 shifts between two forms of a guest, mostly in heavily doped or implanted samples, r²SCAN's mean miss was 2.55 eV (89%), with every sign right. Most of that miss is from two shifts in SiO₂ between forms of opposite charge, which it made about 2.5 times too large.", "known_error": "In our tests in r²SCAN, a cell about twice as large moved 35 shifts at 16 charged defects by a mean 0.02 eV (1.5% of their mean size) and at most 0.08, and 12 shifts at 6 neutral ones by a mean 0.04 eV (6%) and at most 0.15, at a deep defect in silicon. A cutoff of 600 eV with harder PAW files for the light elements moved 20 shifts by a mean 0.01 eV (0.7%). Like atoms' core levels in the perfect cells differ by up to 0.04 eV, and mostly by under 0.01, so a shift of under 0.1 eV means little. Searching 61 defects again, with three times the random moves, found a lower state at 7 of their 183 stable charges (4%).", "lines": [{"line": "Ti 2p", "atom": "Ti1", "which": "the defect's own Ti", "neighbours_in_r²SCAN": "1 C at 1.94 Å and 5 O at 2.00 to 2.10 Å", "Bader_charge_in_r²SCAN_e": 2.07, "against": "the line of Ti_In(+1) in the same crystal", "note": "With the hole the far atoms feel only part of the charge that they do of a hole in the perfect crystal (67% in r²SCAN, 69% in HSE06 and 67% in PBEsol). So some charge may have fallen towards that hole, or another final state may lie close by, and this shift is less sure.", "shift_eV": {"r²SCAN": -1.66, "HSE06": -1.99, "PBEsol": -1.47}, "agreement_between_methods": "The three methods agree on the sign. They span 0.52 eV, or 30% of their mean size.", "parts_in_r²SCAN_eV": {"initial_state": -1.47, "screening": -0.19}, "alignment_and_images_included_in_r²SCAN_eV": 0.01, "reference_sites_in_r²SCAN": [{"neighbours": "6 O at 1.94 to 2.16 Å", "Bader_charge_e": 2.31}]}, {"line": "C 1s", "atom": "C2", "which": "the defect's own C", "neighbours_in_r²SCAN": "1 O at 1.53 Å, 1 Ti at 1.94 Å and 2 In at 2.29 Å", "Bader_charge_in_r²SCAN_e": -0.7, "against": "the line of C_O(+2) in the same crystal", "no_value": {"r²SCAN": "Its reference gave no value. With the core hole, the electrons didn't pass our tests of convergence."}}, {"line": "O 1s", "atom": "O3", "which": "the O whose bonds the defect changes most, or one of several such, which is on or near a site of its own, 1.5 Å from the nearest part of the defect", "neighbours_in_r²SCAN": "1 C at 1.53 Å, 1 Ti at 2.03 Å and 2 In at 2.40 to 2.42 Å", "Bader_charge_in_r²SCAN_e": -1.15, "against": "the line of O in the perfect crystal", "shift_eV": {"r²SCAN": 1.52, "HSE06": 1.53, "PBEsol": 1.51}, "agreement_between_methods": "The three methods agree on the sign. They span 0.02 eV, or 1% of their mean size.", "parts_in_r²SCAN_eV": {"initial_state": 1.6, "screening": -0.08}, "alignment_and_images_included_in_r²SCAN_eV": 0.25, "reference_sites_in_r²SCAN": [{"neighbours": "4 In at 2.13 to 2.23 Å", "Bader_charge_e": -1.29}]}], "structure_in_r²SCAN": {"shape": "One Ti lies on a 6-fold site of In, with 1 C at 1.94 Å and 5 O at 2.00 to 2.10 Å. One C lies 0.72 Å from a 4-fold site of O, with 1 O at 1.53 Å, 1 Ti at 1.94 Å and 2 In at 2.29 Å. Those two atoms are 1.94 Å apart. Of the host's other atoms, these have drawn apart: In–O from 2.23 to 3.01 Å. The site of In that holds Ti is of kind 2 of 2, which has 6 O at 2.13 to 2.23 Å in the perfect crystal.", "largest_force_eV_per_Å": 0.03, "triplet_above_the_closed_shell_at_this_structure_and_k_point_eV": 0.99, "nearest_and_most_shifted_atoms": {"columns": "atom, x, y and z (Å from the defect's middle), Bader charge (e), and initial-state shift (eV; C 1s, In 3d, O 1s and Ti 2p) from its own site in the perfect crystal, or for one of the defect's own atoms from its reference", "rows": ["Ti1 -0.230 -0.247 -0.910 +2.07 -1.47", "C2 0.231 0.247 0.911 -0.70 -4.21", "O3 -0.809 -0.869 0.937 -1.15 +1.60", "O4 1.118 0.881 -1.861 -1.28 +0.77", "O5 -1.542 1.177 -1.489 -1.28 +0.46", "O6 0.978 -1.780 -1.477 -1.29 +0.44", "O7 -1.691 -1.486 -1.777 -1.29 +0.59", "In8 -0.363 2.113 2.097 +1.78 +0.14", "In9 2.156 -0.028 2.120 +1.80 +0.01", "In10 1.940 2.293 -0.430 +1.89 +0.62", "O11 1.016 1.247 3.621 -1.28 -0.03", "O12 1.152 -1.566 3.226 -1.28 +0.12", "O13 -1.793 0.873 3.237 -1.28 +0.13", "In14 -0.301 2.260 -2.947 +1.94 +0.48", "In15 2.261 -0.654 -2.938 +1.93 +0.44", "O16 3.355 1.254 0.707 -1.28 +0.43", "In17 -0.291 -2.854 -2.925 +1.93 +0.49", "In18 -2.534 -2.916 -0.442 +1.89 +0.59", "O19 -3.883 -1.844 0.752 -1.27 +0.66", "O20 -1.695 -4.066 1.165 -1.27 +0.61"]}, "references": {"C_O(+2)": "One C lies between the sites, with 2 O at 1.28 to 1.31 Å and 2 In at 2.21 to 2.59 Å. A 4-fold site of O is empty, 2.30 Å from the C. Of the host's other atoms, these have drawn apart: In–O from 2.23 to 3.11 Å and O–In from 2.18 to 2.90 Å.", "Ti_In(+1)": "One Ti lies on a 6-fold site of In, with 6 O at 1.94 to 2.16 Å. The site of In that holds Ti is of kind 2 of 2, which has 6 O at 2.13 to 2.23 Å in the perfect crystal."}, "primitive_cell_Å": ["5.0785 5.0785 5.0785", "5.0785 -5.0785 -5.0785", "-5.0785 5.0785 -5.0785"], "supercell_matrix": [[-1, 1, 0], [-1, -1, -2], [-1, -2, -1]], "nearest_image_Å": 14.4}, "run_times": ["r²SCAN relaxation in VASP, with core levels and a triplet's single point, 3 runs (160 atoms): 1,177 to 2,293 s each on 16 vCPUs (AMD EPYC).", "r²SCAN relaxation of the perfect cell in VASP, with core levels and Bader charges (160 atoms): 545 s on 16 vCPUs (AMD EPYC).", "r²SCAN single point in VASP, and its Bader charges in critic2, 4 runs (160 atoms): 401 to 965 s each on 16 vCPUs (AMD EPYC, Intel Xeon).", "r²SCAN single points without a core hole and with each, in VASP, from a semilocal warm-up, 4 runs (160 atoms): 1,473 to 5,791 s each on 16 vCPUs (AMD EPYC).", "HSE06 single point without a core hole, in VASP, from a semilocal warm-up, 3 runs (160 atoms): 1,614 to 2,934 s each on 16 vCPUs (AMD EPYC, Intel Xeon).", "HSE06 single point with a core hole, in VASP, from a semilocal warm-up, 4 runs (160 atoms): 2,384 to 23,091 s each on 16 vCPUs (AMD EPYC).", "PBEsol single points without a core hole and with each, in VASP, from a semilocal warm-up, 3 runs (160 atoms): 446 to 1,539 s each on 16 vCPUs (AMD EPYC).", "PBEsol single point without a core hole, in VASP, from a semilocal warm-up (160 atoms): 215 s on 16 vCPUs (AMD EPYC).", "r²SCAN single points without a core hole and with each, in VASP, from a semilocal warm-up (160 atoms): 2,080 s on 32 vCPUs (Intel Xeon)."]}